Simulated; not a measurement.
{"formula": "Cd2Sn2Sb3P", "space_group": "C2", "property": "dielectric response", "method": {"name": "r²SCAN perturbation theory for the field, and r²SCAN+rVV10 finite displacements for the vibrations, at 0 K", "program": "dft", "known_error": "In our tests against measurements, in r²SCAN, electronic permittivities were typically 5% off (81 crystals)."}, "caution": "Some of these results are doubtful; see the notes after them.", "values": {"static_permittivity": null, "electronic_permittivity": null, "ionic_permittivity": null, "refractive_index": null, "principal_refractive_indices": null, "birefringence": null, "reflectance_below_the_gap": null, "electronic_polarisability_Å3_per_formula_unit": null, "static_permittivity_tensor": null, "electronic_permittivity_tensor": null, "born_charges_e": null, "infrared_active_frequencies_cm-1": null, "permittivity_that_each_adds": null, "other_optical_frequencies_cm-1": null, "highest_polar_longitudinal_frequency_cm-1": null}, "structure": {"cell": {"a": 13.976, "b": 6.402, "c": 6.34, "beta": 116.14}, "sites": [["Cd", "4c", 0.1145, 0, 0.841], ["Sn", "4c", 0.121, 0.4638, 0.3845], ["Sb", "2a", 0, 0.7268, 0], ["Sb", "4c", 0.2497, 0.7253, 0.758], ["P", "2b", 0, 0.2407, 0.5]], "relaxed_in": "r²SCAN+rVV10", "starting_structure": "a calculated one from the Open Quantum Materials Database"}, "ground_state": {"method": "r²SCAN+rVV10", "program": "dft", "energy_above_hull_meV_per_atom": 17, "magnetic_order": "none"}, "notes_on_the_results": {"notes": ["The numbers that follow are only as calculated, and are too unsure to count as results. In r²SCAN+rVV10 the gap is only 0.08 eV, under our limit of 0.1 eV, below which the response to a field may not be converged.", "Electronic permittivity ε∞, with the ions held: 16.09 along b, and from 15.74 to 19.83 in the plane of a and c, with a mean of 17.22. Well below the gap and above the vibrations, the mean gives a refractive index of 4.150, and the birefringence is 0.486. The least direct gap is only 0.08 eV in r²SCAN, whose gaps are usually too narrow, so the electronic permittivity and the figures that follow from it may be too large. In our tests r²SCAN's ε∞ was 7% above measurement in GaAs, but 29% in Cu₂O, whose band edge has d states.", "Born charges in e, as means over directions: Cd +2.10, Sn +2.09 (principal values +1.90, +2.07 and +2.29), Sb1 −1.75 (principal values −2.26, −1.93 and −1.07), Sb2 −1.80 (principal values −2.23, −1.74 and −1.44), P −3.02 (principal values −3.37, −2.88 and −2.79).", "Static permittivity, with the ions free and the cell held: 18.4 along b, and from 17.9 to 22.3 in the plane of a and c, with a mean of 19.5. Of the 2.31 that the ions add to the mean permittivity, 0.30 comes from the vibration at 159 cm⁻¹ (kinetic energy 67% Sb and 24% Cd), 0.29 from that at 309 cm⁻¹ (87% P and 13% Sn) and 0.25 from that at 279 cm⁻¹ (88% P and 11% Cd). The lowest vibration that adds 0.1 or more is at 123 cm⁻¹ (68% Cd and 23% Sn), and adds 0.14. The polar vibrations' mean frequency, weighted by what each adds and taken over inverse squares, is 150 cm⁻¹. That leaves out those under 58 cm⁻¹, which together add only 0.10.", "Optical vibrations at Γ, without the longitudinal shift, run from 36 to 309 cm⁻¹, and number 21. The lowest optical vibration's kinetic energy is 48% Cd, 36% Sb and 13% Sn, and the highest one's 87% P and 13% Sn. With the field that a long polar wave brings, the highest frequency in any direction is 316 cm⁻¹.", "Spin–orbit coupling closes the gap in r²SCAN+rVV10, so these values, which leave it out, may be far off.", "The remaining notes are on the crystal's structure and ground state.", "In r²SCAN+rVV10, a gap as narrow as this crystal's is often half the real one, or less."]}, "run_times": {"this_property": ["r²SCAN+rVV10 finite-difference Γ-point phonons with their ground state (8 atoms, 147 k-points): 2.6 min on 16 vCPUs (AMD EPYC).", "r²SCAN DFPT permittivity and Born charges with their ground state (8 atoms, 147 k-points, 245-point k-mesh for the density and further k-points of its own for the field's response): 4.5 min on 16 vCPUs (AMD EPYC).", "Together these used 1.9 vCPU-hours."]}}